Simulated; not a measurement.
{"formula": "NaSr2CrF8", "space_group": "P2_1/c", "property": "Bader charges", "method": {"name": "r²SCAN+U (U = 1 eV on Cr), with Bader's analysis of the density", "program": "our DFT code", "known_error": "In our tests on over 100 crystals, our DFT code's and VASP's mean charges of an element differed by 0.01 e in the median, and by about 0.3 e at most, in perchlorates, where our DFT code's match a calculation with all the electrons."}, "notes": ["Sites are numbered by element in the order of the structure's list, and are given only where an element's atoms differ by 0.05 e or more.", "A Bader charge is not an oxidation state: in a salt it's usually smaller, and in an alloy it also counts how the atoms share the space.", "Our own script averages the atoms' charges, and gives any maximum of the density on a bond between two like atoms of a non-metal or metalloid to those atoms.", "The remaining notes are on the crystal's structure and ground state.", "In our tests on five chlorides and bromides, the gap in r²SCAN with a U was up to 1.5 eV too narrow. We have tested no fluoride, whose gap may be several eV too narrow.", "r²SCAN+U can choose the wrong magnetic order, or give one to a crystal that really has none."], "caution": "The crystal's structure or ground state is in some doubt; see the notes after the results.", "structure": {"cell": {"a": 7.721, "b": 6.271, "c": 14.796, "beta": 112.21}, "sites": [["Na", "4e", 0.1392, 0.168, 0.4403], ["Sr", "4e", 0.0983, 0.2197, 0.1977], ["Sr", "4e", 0.4158, 0.6517, 0.356], ["Cr", "4e", 0.3059, 0.7195, 0.0975], ["F", "4e", 0.0807, 0.6951, 0.9844], ["F", "4e", 0.1449, 0.0582, 0.8449], ["F", "4e", 0.1735, 0.6224, 0.1778], ["F", "4e", 0.1861, 0.5578, 0.8271], ["F", "4e", 0.2529, 0.0134, 0.1098], ["F", "4e", 0.3547, 0.0709, 0.5828], ["F", "4e", 0.4534, 0.6874, 0.5282], ["F", "4e", 0.4719, 0.2375, 0.784]], "relaxed_in": "r²SCAN+U (U = 1 eV on Cr)", "starting_structure": "a measured one from the Crystallography Open Database"}, "values": {"mean_charges_e": {"Na": 0.91, "Sr": 1.73, "Cr": 2.05, "F": -0.8}, "charges_of_unlike_sites_e": {"F1": -0.78, "F2": -0.85, "F3": -0.8, "F4": -0.86, "F5": -0.78, "F6": -0.78, "F7": -0.77, "F8": -0.8}, "mean_basin_volumes_Å3": {"Na": 8.4, "Sr": 16.0, "Cr": 7.5, "F": 14.7}}, "ground_state": {"method": "r²SCAN+U", "program": "our DFT code", "energy_above_hull_meV_per_atom": 0, "magnetic_order": "ferromagnetic", "kind_of_order_is_decided_in_this_method": false}, "notes_on_the_results": {"notes": ["The remaining notes are on the crystal's structure and ground state.", "The magnetic order is undecided, since the lowest states are too close to rank with confidence.", "The gap depends on the order: in r²SCAN+U and on the same k-points, another state, with opposed spins and no net moment, has a gap that is 0.07 eV wider."]}, "run_times": {"this_property": ["Our DFT code, r²SCAN+U single point with Bader charges (48 atoms, 60 k-points, spin-polarised): 96 s on 16 vCPUs (AMD EPYC)."]}}